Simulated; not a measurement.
{"formula": "Cs3RbOCl2", "space_group": "Immm", "property": "effective masses", "method": {"name": "r²SCAN+rVV10 without spin–orbit coupling or phonons, as the bare bands' conductivity masses, averaged over each edge's carriers at 300 K", "program": "The DFT code and BoltzTraP2 26.3.1"}, "notes": ["A carrier's mass is the harmonic mean over directions.", "The distance to the next band is the least at one k-point, among the states within 0.1 eV of the edge.", "Values are capped at 50 mₑ. A heavier mass is only rough, and the interpolation's noise can make it far too light."], "caution": "Some of these results are doubtful; see the notes after them.", "values": {"electron_mass_mₑ": 0.47, "electron_masses_by_direction_mₑ": {"along a": 0.43, "along b": 0.45, "along c": 0.55}, "electron_density_of_states_mass_mₑ": 0.46, "effective_density_of_conduction_states_at_300_K_per_cm3": 7.9e+18, "conduction_bottom_at": "Γ", "distance_to_the_next_conduction_band_eV": 0.9, "hole_mass_mₑ": 0.98, "hole_masses_by_direction_mₑ": {"along b": 0.33, "along a": 17, "along c": "over 50"}, "hole_density_of_states_mass_mₑ": 4.2, "effective_density_of_valence_states_at_300_K_per_cm3": 2.2e+20, "valence_top_at": "Γ", "distance_to_the_next_valence_band_eV": 0.31}, "structure": {"cell": {"a": 5.406, "b": 5.592, "c": 17.289}, "sites": [["Cs", "2a", 0, 0, 0], ["Cs", "4j", 0.5, 0, 0.3409], ["Rb", "2c", 0.5, 0.5, 0], ["O", "2d", 0.5, 0, 0.5], ["Cl", "4j", 0.5, 0, 0.135]], "relaxed_in": "r²SCAN+rVV10", "starting_structure": "a calculated one from the Alexandria database"}, "ground_state": {"method": "r²SCAN+rVV10", "program": "dft", "energy_above_hull_meV_per_atom": 58, "magnetic_order": "none"}, "notes_on_the_results": {"notes": ["Holes, whose edge lies at Γ: 0.33 mₑ along b, 17.0 along a and 940 along c, with a harmonic mean of 0.98. Their density-of-states mass, with all bands and valleys, is 4.19 mₑ. At the edge's own wavevector, the next band lies 0.40 eV lower. Among the states within 0.1 eV of the edge, that vertical distance falls to about 0.31 eV.", "The gap of these bands, 0.77 eV, is well under HSE06's with spin–orbit coupling, 1.69, so their edges may be other states than the real ones, or have other shapes.", "The remaining notes are on the crystal's structure and ground state.", "At its size, the gap in r²SCAN+rVV10 is typically 20 to 40% too narrow, by our tests, and can be under half the real one."], "on_the_method": {"known_error": "These bands' gap is far from HSE06's, which our tests don't cover, and a light band's mass can then be off by a factor of two or more."}}, "run_times": {"this_property": ["r²SCAN+rVV10 single point with band energies, 2 runs (7 atoms, 120 k-points): 12 s (bands at 1 k-point) and 18 s (bands at 48 k-points) on 4 vCPUs (Intel Xeon).", "r²SCAN+rVV10 single point with band energies, 5 runs (7 atoms, 120 k-points): from 7 s (bands at 251 k-points) to 14 s (bands at 320 k-points) on 16 vCPUs (Intel Xeon), summing to 45 s.", "BoltzTraP2, band interpolation and Boltzmann transport (7 atoms, 3 bands, 676 irreducible k-points): 17 s on 4 vCPUs (Intel Xeon).", "Together these used 15 vCPU-minutes."]}}